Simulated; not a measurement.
{"formula": "RbBe2MnCl8", "space_group": "P-1", "property": "refractive index and optical absorption", "method": {"name": "r²SCAN+U+rVV10 by independent particles, moved to HSE06's gap, without excitons, local fields, phonons or spin–orbit coupling", "program": "dft", "known_error": "We have no test on magnets, and in our tests on 54 other crystals with direct gaps over 1.2 eV, it missed the refractive index measured below the gap by 3% on average."}, "notes": ["HSE06 can hold up moments and open a false gap in a compound that is really a metal, as many with one d electron or a mixed valence are.", "The onsets share the error of HSE06's gap. In our tests on 44 magnetic insulators of 3d metals, HSE06 missed the measured gap, mostly an edge of absorption, by 0.7 eV on average, and was usually too wide.", "Coordinates of k are in the reciprocal axes of the conventional cell.", "The remaining notes are on the crystal's structure and ground state.", "In our tests on five chlorides and bromides, the gap in r²SCAN with a U was up to 1.5 eV too narrow.", "r²SCAN+U+rVV10 can choose the wrong magnetic order, or give one to a crystal that really has none."], "caution": "Some of these results are doubtful; see the notes after them.", "structure": {"cell": {"a": 5.896, "b": 5.905, "c": 9.326, "alpha": 74.77, "beta": 72.48, "gamma": 61.49}, "sites": [["Rb", "1a", 0, 0, 0], ["Be", "2i", 0.23, 0.2396, 0.2639], ["Mn", "1h", 0.5, 0.5, 0.5], ["Cl", "2i", 0.1251, 0.4543, 0.6583], ["Cl", "2i", 0.2167, 0.8959, 0.3305], ["Cl", "2i", 0.3129, 0.3254, 0.0439], ["Cl", "2i", 0.4645, 0.7697, 0.6582]], "relaxed_in": "r²SCAN+U+rVV10 (U = 1.7 eV on Mn)", "starting_structure": "a calculated one from the Alexandria database"}, "values": {"refractive_index_at_long_wavelengths": 2.15, "electronic_permittivity": 4.62, "refractive_index_at_589_nm": 1.63, "refractive_index_at_589_nm_by_polarisation": {"at 26° from c": 1.53, "at 17° from a": 1.6, "at 19° from b": 1.75}, "birefringence_at_long_wavelengths": 0.518, "birefringence_at_589_nm": 0.217, "abbe_number": null, "onset_of_direct_absorption_at_1_per_μm_eV": 1.21, "onset_above_band_gap_eV": 0.14, "onset_of_direct_absorption_at_10_per_μm_eV": 1.36, "direct_absorption_at_589_nm_per_μm": 7.9, "efficiency_of_an_ideal_solar_cell_0.5_μm_thick_by_direct_absorption_percent": 28.0}, "ground_state": {"method": "r²SCAN+U+rVV10", "program": "dft", "energy_above_hull_meV_per_atom": 56, "magnetic_order": "ferromagnetic", "kind_of_order_is_decided_in_this_method": false}, "notes_on_the_results": {"notes": ["Every transition is moved up by 0.81 eV, which makes the least direct gap 1.21 eV, as in HSE06. The band gap in HSE06 is 1.07 eV, and without phonons nothing is absorbed between the two.", "The transition across r²SCAN+U+rVV10's least direct gap, at a point near k = (0.21, 0.53, −0.11), is weak: its Kane energy 2|p|²/m is 0.11 eV, as a mean over polarisations. No transition at that point up to 3.0 eV higher has a mean Kane energy of 1 eV.", "The polarisations' onsets lie close together: their spread, from where one reaches 1 per μm to where all do, is 0.07 eV.", "Up to 8 eV, the mean ε₂, smoothed by 0.1 eV, has peaks of 4.8 at 1.5 eV, 1.7 at 2.6 eV, 1.2 at 3.3 eV and 1.1 at 5.2 eV.", "Light of 589 nm lies above the direct gap, so the index there is the real part of a complex one, which we haven't tested and which can change fast with the wavelength. The mean index rises by 0.1978 from 656 to 486 nm, for an Abbe number of 3.2, which doesn't count, since the crystal absorbs at or near those wavelengths.", "Sunlight (AM1.5G) offers 45.0 mA/cm² above the band gap of 1.07 eV, of which a film 500 nm thick on a mirror, with no reflection at its front, absorbs 39.3 by direct transitions. With only the radiative loss of a perfect absorber with that gap, a film's efficiency would be 28.0%. That is as uncertain as the absorption near the edge.", "The shift exceeds the gap that it corrects, so the strength of the absorption near the edge is uncertain. Where that absorption is strong, the index is uncertain too, even at long wavelengths. In a magnet one shift for all transitions is crude, and those within an ion's own shell, which colour many such crystals, are missing.", "The remaining notes are on the crystal's structure and ground state.", "The crystal's relaxation moved far from the starting structure.", "The crystal's relaxation began in space group R-3 with 12 atoms in the primitive cell, and didn't keep that symmetry.", "The magnetic order is undecided, since the lowest states are too close to rank with confidence."]}, "run_times": {"this_property": ["HSE06 single point with band energies (12 atoms, 32 k-points, bands at 4 k-points, spin-polarised): 37 s on 16 vCPUs (Intel Xeon).", "r²SCAN+U+rVV10 single point with independent-particle optics (12 atoms, 168 k-points, 100 bands, k·p interpolation between the k-points, spin-polarised): 55 s on 16 vCPUs (Intel Xeon).", "r²SCAN+U+rVV10 single point with independent-particle optics (12 atoms, 168 k-points, 1 k-point for the optics, 21 empty bands, spin-polarised): 62 s on 16 vCPUs (Intel Xeon).", "Together these used 41 vCPU-minutes."]}}